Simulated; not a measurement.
{"property": "capture of carriers at a defect's level", "host": "Hf₀.₅Zr₀.₅O₂ in hafnia's polar orthorhombic form, with Hf and Zr in alternate (001) planes", "formula": "HfZrO4", "space_group": "Pc", "defect": "Al on a site of Zr next to La on a site of Zr", "symbol": "Al_Zr–La_Zr", "level": "(-1/-2)", "series": ["Capture at the levels of Al_Zr–La_Zr in Hf₀.₅Zr₀.₅O₂ in hafnia's polar orthorhombic form, with Hf and Zr in alternate (001) planes", "Capture at the (-1/-2) level of Al_Zr in Hf₀.₅Zr₀.₅O₂ in hafnia's polar orthorhombic form, with Hf and Zr in alternate (001) planes, alone and with a neighbouring defect", "Capture at the (-1/-2) level of La_Zr in Hf₀.₅Zr₀.₅O₂ in hafnia's polar orthorhombic form, with Hf and Zr in alternate (001) planes, alone and with a neighbouring defect"], "method": "Every value is calculated by DFT, and not measured, in our plane-wave PAW DFT code. Each is under its method's name: the screened hybrid HSE06; DD-r²SCAN, which is r²SCAN with a share of 1/ε∞ = 0.205 of unscreened exact exchange; the middle-range hybrid HISS; or plain r²SCAN, whose gap is too narrow. The cell has 144 sites, on r²SCAN's lattice, with one mean-value k-point and smooth cutoffs centred on 510 eV (HSE06 and HISS) and 540 eV (DD-r²SCAN and r²SCAN). Each charge's start came from a search of many sites, shapes and spins in r²SCAN and HSE06, on an earlier build. HSE06 relaxed those starts. To find two states that a downhill path joins, one charge's structure is then given the other charge and relaxed. Each method relaxed both states at those spins, and followed each along the line through the minima, with closed shells kept unpolarised. Lower electronic states were searched for at both minima's structures, and not at the other points. The points take a looser SCF tolerance than the default, which moved a test's energy by under 0.2 meV. Where the carrier leaves its orbital on the defect, the difference of the two curves is extended as a straight line. Levels have Kumagai and Oba's correction (Phys. Rev. B 89, 195205), and count from that method's own band edges. The ions beyond the cell are added, as a second vibration that a point charge displaces, to the relaxation energies, Huang–Rhys factors, light, barriers and cross-sections. Cross-sections follow Alkauskas, Yan and Van de Walle (Phys. Rev. B 90, 075202), on each method's anharmonic curves. All take HSE06's electron–phonon coupling with the bands within 26 meV of the edge, uncorrected for the cell's charge, and a point charge's Sommerfeld factor at HSE06's harmonic mean mass. That analysis is by our own code. There is no spin–orbit coupling, dispersion term, vibrational entropy or narrowing of the gap by vibrations.", "lab_check": {"result": "This kind missed most of the marks that were set before it was compared with measurements. Only its levels passed. The figures are HSE06's, mostly for Si, Ge and GaN, and no gate oxide or silicon nitride was checked.", "levels": "Passed in HSE06 and DD-r²SCAN, and missed in the other two. 55 of 57 were found, and missed by 0.13 eV on average (10% of the gap), and by up to 0.67. DD-r²SCAN's missed by 0.13, HISS's by 0.18 and r²SCAN's by 0.28. Differences within a host missed by 0.14 eV, which is 90% of their mean size, though those over 0.2 eV had the right sign in 93% of pairs. The only three in oxides (Ga₂O₃ and ZnO) were all about 0.4 eV too shallow (34 to 71% of their depth). HSE06's gaps of GaN and AlN are 8% too narrow, and the other hybrids' 5 to 16% too wide. Oxides' gaps may be further off.", "relaxation_energies": "Missed. 20 were too large by 0.17 eV on average (53% of the measured mean), as an offset and not a factor, and the other hybrids' were larger still. In GaN about 0.07 eV of that comes from how the measured ones are defined. Changes within a host were good to 28%, and those over 0.1 eV had the right sign in 96% of pairs. Ten phonon energies were 37% too low, largely as they leave out the ions beyond the cell.", "light": "Missed. All 16 energies were too low, by 0.45 eV on average (17%; DD-r²SCAN's missed by 12% and HISS's by 11%) and by up to 1.3 in ZnO, though changes over 0.2 eV within a host all had the right sign. Ten widths in GaN were within 11% on average, but their order was unreliable.", "cross_sections": "Missed badly. 30 of 44 got a value. The 16 that release under three times their relaxation energy were off by a median factor of 10, and by up to 10⁵. The other 14 were off by a median factor of about 6,000, and by up to 10¹⁰ or more, nearly all too low, as were all 7 at attractive centres.", "barriers": "Missed. The cross-sections' own had a value for only 11, which missed by 0.02 eV on average, or as much as their size. Of the 16 classical barriers on the curves, 8 were under 0.1 eV, and the rest were 0.12 to 2.3 eV. So a high barrier or a small cross-section here doesn't show that the real capture is slow."}, "known_error": "A random sample, of 69 levels of 25 defects, was repeated in HSE06 in a cell about twice as large, at one k-point. In gaps over 2 eV the levels moved by 0.3% of the gap on average, the relaxation energies by 1.5% of their mean and the barriers by 5% of theirs. In narrower gaps those were 1.3%, 7% and 27%, the last mostly in a few cases. Cross-sections typically moved under twofold, but at worst by over 10⁵ (in Ge). By the later, fuller set of those repeats, about one in nine distances between the minima, and one in seven Huang–Rhys factors, moved by 10% or more. Searching 26 crossings in all coordinates changed their barriers by about 20% of their mean, and lowered 5 by over 0.1 eV. In a small cell, VASP's HSE06 repeated 172 sums of the two relaxation energies to 0.3% of their mean in the wider gaps, and to 0.5% in the narrower. In one more it ended in another electronic state, and was 55% higher. A barrier that rests on an extended curve is rough. Searching 61 defects again, with three times the random moves, found a lower state at 7 of their 183 stable charges (4%).", "definitions": "Q is the mass-weighted distance along the straight line from the higher charge's minimum (x = 0) to the lower's (x = 1). A charge's relaxation energy is its energy at the other's structure above its own minimum. Its phonon energy is from the cell's curvature along Q about that minimum, and its Huang–Rhys factor counts the phonons in its relaxation. A barrier on the curves is the least classical energy at which the two states meet, with the carrier at its band's edge. Tunnelling or a crossing off the line can make a real activation energy far lower, and a repulsive centre's field adds to it. Marcus's is (released − λ)²/4λ, for the mean relaxation energy λ, where the two are within twofold. A capture is inverted if it releases more than the final charge's relaxation energy. Light's energies are vertical ones, between the level and that band's edge. They're given where they lie in the gap and both charges keep the carrier on the defect, and don't show that it glows. A width is at half height, for a Gaussian. It takes one vibration along the line for all those in the cell, and so is narrower than they would give wherever soft and stiff ones both take part. A cross-section is for direct capture by many phonons alone, into one final structure, and is the coefficient over √(3kT/m), with the density-of-states mass. It leaves out capture through excited or hydrogen-like states, other vibrations, Auger capture and light, so a real one can be far larger. The carrier is taken to be in its band, though many oxides trap holes by themselves. A host's atom between the sites, with an empty site beside it, has sometimes just swung aside by about 1 Å, with its bonds whole. A small v is a vacancy.", "notes_with_values_in_HSE06_unless_they_name_another_method": ["In this host HSE06 traps a hole with no defect, about 0.35 eV from its band's edge. So a defect binds one only by as much as its level is deeper than that.", "Some of these results are doubtful; see the notes after them."], "band_gap_eV": {"HSE06": 5.62, "DD-r²SCAN": 6.33, "HISS": 6.49, "r²SCAN": 4.47}, "level_above_valence_band_eV": {"HSE06": 1.31, "DD-r²SCAN": 1.68, "HISS": 1.77, "r²SCAN": 0.66}, "distance_between_the_minima_u½Å": {"HSE06": 2.84, "DD-r²SCAN": 2.87, "HISS": 2.95, "r²SCAN": 2.61}, "longest_move_of_an_atom_Å": {"HSE06": 0.22, "DD-r²SCAN": 0.22, "HISS": 0.23, "r²SCAN": 0.2}, "part_of_each_relaxation_energy_from_ions_beyond_the_cell_eV": 0.29, "states": [{"charge": -1, "net_spin_μB": 1, "structure_in_HSE06": "One Al lies 0.42 Å from a 7-fold site of Zr, with 5 O at 1.82 to 2.30 Å. One La lies on a 7-fold site of Zr, with 8 O at 2.31 to 2.90 Å. Those two atoms are 3.43 Å apart.", "relaxation_is_a_rough_one_from_an_extended_curve_in": "r²SCAN", "relaxation_energy_eV": {"HSE06": 1.19, "DD-r²SCAN": 1.27, "HISS": 1.43, "r²SCAN": 0.85}, "phonon_energy_meV": {"HSE06": 35, "DD-r²SCAN": 36, "HISS": 37, "r²SCAN": 32}, "Huang_Rhys_factor": {"HSE06": 29.0, "DD-r²SCAN": 31.0, "HISS": 35.0, "r²SCAN": 21.0}}, {"charge": -2, "net_spin_μB": 0, "structure_in_HSE06": "One Al lies 0.40 Å from a 7-fold site of Zr, with 5 O at 1.83 to 2.14 Å. One La lies on a 7-fold site of Zr, with 8 O at 2.30 to 2.94 Å. Those two atoms are 3.39 Å apart.", "relaxation_energy_eV": {"HSE06": 1.67, "DD-r²SCAN": 1.72, "HISS": 1.85, "r²SCAN": 1.4}, "phonon_energy_meV": {"HSE06": 37, "DD-r²SCAN": 37, "HISS": 37, "r²SCAN": 36}, "Huang_Rhys_factor": {"HSE06": 41.0, "DD-r²SCAN": 42.0, "HISS": 45.0, "r²SCAN": 34.0}}], "electron_capture": {"reaction": "Al_Zr–La_Zr(-1) + e⁻ → Al_Zr–La_Zr(-2)", "centre": "repulsive", "energy_released_eV": {"HSE06": 4.31, "DD-r²SCAN": 4.65, "HISS": 4.73, "r²SCAN": 3.8}, "Marcus's_barrier_eV": {"HSE06": 1.45, "DD-r²SCAN": 1.67, "HISS": 1.45, "r²SCAN": 1.6}, "emitted_light_eV": {"HSE06": 2.64, "DD-r²SCAN": 2.94, "HISS": 2.87, "r²SCAN": 2.4}, "its_width_at_0_K_eV": {"HSE06": 0.69, "DD-r²SCAN": 0.7, "HISS": 0.73, "r²SCAN": 0.64}, "absorbed_light_that_frees_the_carrier_eV": {"HSE06": 5.5, "DD-r²SCAN": 5.92, "HISS": 6.16}, "direct_multiphonon_cross_section_at_300_K_cm²": {"HSE06": "under 1e-24", "DD-r²SCAN": "under 1e-24", "HISS": "under 1e-24", "r²SCAN": "under 1e-24"}, "in_HSE06": {"coupling_eV_per_u½Å": 0.0083, "coupling_taken_at": "Al_Zr–La_Zr(-2)", "Sommerfeld_factor_at_300_K": 0.015}}, "hole_capture": {"reaction": "Al_Zr–La_Zr(-2) + h⁺ → Al_Zr–La_Zr(-1)", "centre": "attractive", "energy_released_eV": {"HSE06": 1.31, "DD-r²SCAN": 1.68, "HISS": 1.77, "r²SCAN": 0.66}, "barrier_rests_on_an_extended_curve_in": "HSE06, DD-r²SCAN, HISS and r²SCAN", "barrier_on_the_curves_eV": {"HSE06": 0.0, "DD-r²SCAN": 0.05, "HISS": 0.03, "r²SCAN": 0.01}, "Marcus's_barrier_eV": {"HSE06": 0.0, "DD-r²SCAN": 0.01, "HISS": 0.0, "r²SCAN": 0.05}, "emitted_light_eV": {"HSE06": 0.12, "DD-r²SCAN": 0.41, "HISS": 0.34}, "absorbed_light_that_frees_the_carrier_eV": {"HSE06": 2.97, "DD-r²SCAN": 3.39, "HISS": 3.62, "r²SCAN": 2.06}, "doubts_on_the_cross_section": "A value over 1.7e-14 cm² passes what s-wave scattering allows at 300 K, so it only shows that the capture is very fast.", "direct_multiphonon_cross_section_at_300_K_cm²": {"HSE06": 9.9e-13, "DD-r²SCAN": 3e-13, "HISS": 5.2e-13, "r²SCAN": 6.1e-13}, "its_range_among_the_hybrids_in_decades": 0.5, "in_HSE06": {"coupling_eV_per_u½Å": 0.045, "coupling_taken_at": "Al_Zr–La_Zr(-1)", "Sommerfeld_factor_at_300_K": 18.0, "coefficient_at_300_K_cm³_per_s": 7.3e-06, "cross_section_cm²": {"150 K": 2e-12, "450 K": 6.2e-13}, "its_activation_energy_near_300_K_eV": -0.03}}, "agreement_between_methods": {"the_level_lies": {"in the gap's lower half": "HSE06, DD-r²SCAN, HISS and r²SCAN"}, "the_lower_barrier_on_the_curves_is": {"the hole's": "HSE06, DD-r²SCAN, HISS and r²SCAN"}, "the_electron's_capture_is": {"inverted": "HSE06, DD-r²SCAN, HISS and r²SCAN"}, "the_hole's_capture_is": {"inverted": "HSE06, DD-r²SCAN and HISS", "not inverted": "r²SCAN"}, "range_of_λ_among_the_hybrids_as_percent_of_its_mean": 14}, "atoms_in_HSE06": {"orbital_that_takes_the_carrier": "By Löwdin's projections at x = 0.5 and one k-point, which can make like atoms differ, it has 42% on O13 (mostly p) and 35% on O4 (mostly p), and 3% on the half of the atoms that is furthest from the defect.", "bonds_and_near_distances_that_change_most_Å_from_-1_to_-2": ["O4–O13 2.09 → 2.47", "O5–Al1 2.296 → 2.142", "O4–La1 2.453 → 2.301", "O15–Hf1 2.199 → 2.326", "Hf2–O13 2.143 → 2.022", "O4–Hf1 2.122 → 2.033", "Zr1–O13 2.144 → 2.056"], "columns": "atom | place at x = 0, in Å from the defect's middle | move to x = 1, in Å | moments at x = 0 and 1, in μB | Bader charges likewise", "nearest_atoms": ["Al1 | 1.29 1.12 0.16 | -0.10 0.00 -0.01 | 0.00 0.00 | 2.58 2.58", "La1 | -1.29 -1.12 -0.16 | -0.02 -0.04 0.00 | 0.03 0.00 | 2.20 2.18", "O1 | 0.57 0.26 1.59 | 0.00 -0.01 0.04 | 0.00 0.00 | -1.51 -1.51", "O2 | 2.01 -0.29 -0.78 | 0.03 0.01 0.01 | 0.01 0.00 | -1.50 -1.49", "O3 | 2.51 2.23 1.00 | 0.00 -0.02 -0.01 | 0.00 0.00 | -1.51 -1.50", "O4 | -0.24 0.97 -0.90 | -0.04 -0.21 -0.02 | 0.41 0.00 | -1.21 -1.49", "O5 | -0.04 2.73 1.12 | 0.03 -0.07 -0.08 | 0.00 0.00 | -1.42 -1.45", "O6 | 0.05 -2.44 1.19 | 0.00 -0.02 0.02 | 0.00 0.00 | -1.38 -1.38", "O7 | -3.31 -0.25 -0.96 | -0.03 -0.01 0.00 | 0.00 0.00 | -1.36 -1.36", "O8 | -2.07 -0.25 1.89 | 0.00 -0.01 0.02 | 0.00 0.00 | -1.37 -1.37", "O9 | 0.27 -2.42 -1.50 | 0.01 -0.02 0.00 | 0.00 0.00 | -1.38 -1.38", "O10 | -2.56 -2.76 -1.49 | -0.02 -0.02 -0.01 | 0.00 0.00 | -1.39 -1.40", "O11 | -2.71 -2.69 1.16 | -0.03 -0.02 0.02 | 0.01 0.00 | -1.38 -1.38", "O12 | 2.85 2.46 -1.55 | 0.00 0.02 -0.01 | 0.00 0.00 | -1.37 -1.36", "O13 | -0.01 2.94 -1.54 | -0.05 0.17 -0.10 | 0.47 0.00 | -1.06 -1.35", "Hf1 | -1.08 1.47 -2.79 | 0.07 0.00 0.10 | 0.00 0.00 | 2.76 2.76", "Zr1 | -1.45 3.70 -0.14 | 0.04 0.01 -0.06 | 0.00 0.00 | 2.75 2.73", "Hf2 | 1.59 3.72 -2.73 | -0.05 0.00 0.02 | 0.02 0.00 | 2.78 2.77", "O14 | -0.61 5.43 -0.87 | -0.03 0.10 0.06 | 0.03 0.00 | -1.36 -1.36", "O15 | -2.69 2.37 -3.99 | -0.01 0.02 0.00 | 0.00 0.00 | -1.39 -1.39"]}, "curves_in_HSE06": {"columns": "x | Q in u½Å | the cell's energy in eV above its own minimum, of Al_Zr–La_Zr(-1) | of Al_Zr–La_Zr(-2). Brackets mark a point that the curve leaves out, as one charge's electrons are changing their state there or before it, and a dash one that wasn't obtained.", "points": ["-1.27 | -3.62 | 2.625 | (7.658)", "-0.98 | -2.78 | 1.432 | 5.940", "-0.67 | -1.91 | 0.629 | 4.156", "-0.36 | -1.02 | 0.165 | 2.648", "0.00 | 0.00 | 0.000 | 1.382", "0.25 | 0.71 | 0.070 | 0.760", "0.50 | 1.42 | 0.265 | 0.331", "0.75 | 2.13 | 0.557 | 0.081", "1.00 | 2.84 | 0.904 | 0.000", "1.33 | 3.77 | (1.263) | 0.135", "1.69 | 4.80 | – | 0.595", "2.06 | 5.86 | – | 1.396", "2.46 | 6.98 | – | 2.597"]}, "host_crystal": {"primitive_cell_Å": ["0.0000 5.0511 0.0000", "-0.0077 0.0000 5.0781", "5.2654 0.0000 -0.0080"], "supercell_matrix": [[-2, 1, -1], [1, -2, -1], [-1, -2, 1]], "nearest_image_Å": 12.5, "means_over_directions_in_r²SCAN": {"optical_permittivity": 4.88, "static_permittivity": 23.6, "mean_longitudinal_optical_phonon_meV": 83}, "masses_of_one_band_and_valley_in_HSE06": {"electron": {"density_of_states": 1.8, "harmonic_mean": 1.8}, "hole": {"density_of_states": 2.5, "harmonic_mean": 1.7}}}, "notes_on_the_results": {"notes_with_values_in_HSE06_unless_they_name_another_method": ["Al_Zr–La_Zr(-1) is never the lowest charge (a negative U), by at least 0.29 eV: 0 and -2 are equal at 1.60 eV from the valence band's edge."]}, "run_times": ["HSE06 relaxation and search for lower electronic states in our DFT code, 3 runs (144 atoms): 28 to 34 s each on one H100.", "HSE06 in our DFT code: both charges' relaxations, the points of both curves, and the searches for lower electronic states (144 atoms): 219 s on one H100.", "HSE06 relaxation of the perfect supercell, and band edges in the primitive cell, in our DFT code (144 atoms): 24 s on one H200.", "HSE06 electron–phonon couplings with the band edges in our DFT code (144 atoms): 141 s on one H100.", "DD-r²SCAN in our DFT code: both charges' relaxations, the points of both curves, and the searches for lower electronic states (144 atoms): 328 s on one H100.", "DD-r²SCAN relaxation of the perfect supercell, and band edges in the primitive cell, in our DFT code (144 atoms): 24 s on one H200.", "HISS in our DFT code: both charges' relaxations, the points of both curves, and the searches for lower electronic states (144 atoms): 469 s on one H100.", "HISS relaxation of the perfect supercell, and band edges in the primitive cell, in our DFT code (144 atoms): 34 s on one H200.", "r²SCAN in our DFT code: both charges' relaxations, the points of both curves, and the searches for lower electronic states (144 atoms): 1,087 s on 32 vCPUs (Intel Xeon 6975P-C).", "r²SCAN relaxation of the perfect supercell, and band edges in the primitive cell, in our DFT code (144 atoms): 17 s on 32 vCPUs (AMD EPYC)."]}